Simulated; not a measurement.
{"formula": "Cs2RbGaBi2", "space_group": "Ibam", "property": "effective masses", "method": {"name": "r²SCAN+rVV10 without spin–orbit coupling or phonons, as the bare bands' conductivity masses, averaged over each edge's carriers at 300 K", "program": "The DFT code and BoltzTraP2 26.3.1", "known_error": "In our tests on two lead chalcogenides, of whose gaps spin–orbit coupling takes much, masses without it were about four times the measured ones or more."}, "notes": ["A carrier's mass is the harmonic mean over directions.", "The distance to the next band is the least at one k-point, among the states within 0.1 eV of the edge.", "Coordinates of k are in the reciprocal axes of the conventional cell.", "The remaining notes are on the crystal's structure and ground state.", "The ground state's two gaps alone don't show whether spin–orbit coupling has inverted the bands.", "Without spin–orbit coupling, the gap in r²SCAN+rVV10 of a compound of Pb, Bi or Po can be far wider than the real one, as it is in PbTe and Bi₂Te₃.", "With spin–orbit coupling a gap in r²SCAN+rVV10 is usually too narrow, unless the bands are inverted, so it needn't be nearer the real one than the gap without."], "caution": "Some of these results are doubtful; see the notes after them.", "values": {"electron_mass_mₑ": 0.12, "electron_masses_by_direction_mₑ": {"along a": 0.097, "along c": 0.11, "along b": 0.16}, "electron_density_of_states_mass_mₑ": 0.11, "effective_density_of_conduction_states_at_300_K_per_cm3": 9.1e+17, "conduction_bottom_at": "Γ", "distance_to_the_next_conduction_band_eV": 0.72, "hole_mass_mₑ": 1.0, "hole_masses_by_direction_mₑ": {"along c": 0.79, "along a": 0.95, "along b": 1.7}, "hole_density_of_states_mass_mₑ": 2.1, "effective_density_of_valence_states_at_300_K_per_cm3": 7.9e+19, "valence_top_at": "near k = (0, 0.51, 0)", "distance_to_the_next_valence_band_eV": 0.05}, "structure": {"cell": {"a": 8.628, "b": 16.311, "c": 7.567}, "sites": [["Cs", "8j", 0.2276, 0.3317, 0], ["Rb", "4a", 0, 0, 0.25], ["Ga", "4b", 0.5, 0, 0.25], ["Bi", "8j", 0.1784, 0.5902, 0]], "relaxed_in": "r²SCAN+rVV10", "starting_structure": "a calculated one from the Alexandria database"}, "ground_state": {"method": "r²SCAN+rVV10", "program": "dft", "energy_above_hull_meV_per_atom": 22, "magnetic_order": "none"}, "notes_on_the_results": {"notes": ["Spin–orbit coupling, which is left out, takes much of HSE06's gap, so the real masses may be far from these, and even several times lighter.", "Spin–orbit coupling may invert these bands, which would make these masses false."]}, "run_times": {"this_property": ["r²SCAN+rVV10 single point with band energies, 6 runs (12 atoms, 48 k-points): from 8 s (bands at 26 k-points) to 79 s (bands at 320 k-points) on 16 vCPUs (Intel Xeon), summing to 3.3 min.", "BoltzTraP2, band interpolation and Boltzmann transport (12 atoms, 5 bands, 535 irreducible k-points): 12 s on 4 vCPUs (Intel Xeon).", "Together these used 53 vCPU-minutes."]}}